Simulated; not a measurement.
{"formula": "(NH4)2NaCrF6", "space_group": "Fm-3m", "property": "magnetic ordering temperature, exchange couplings and magnons", "method": {"name": "r²SCAN+U (U = 1 eV on Cr) fit to collinear orders' energies, with a classical Monte Carlo", "program": "The DFT code and UppASD 6.0.2", "known_error": "On oxides and fluorides with a U it was mostly too low, and came within a quarter of the measured ordering temperature for 7 of 9 in our first test but only 1 of 11 in a second, where it gave 0.1 to 2 times the measured one, and it was far too high for a ferromagnetic iodide."}, "notes": ["These values belong to the calculated collinear order, which may well not be the real one, and another order would have others.", "The couplings are from the energies of collinear orders, with the relaxed crystal held. 4 runs were made, in cells of up to 36 atoms. The k-meshes have 32 to 36 points.", "The model leaves out anisotropy, which can hold a collinear order against a small gain.", "The Curie–Weiss temperature is much rougher than an ordering temperature, and can have the wrong sign where couplings compete.", "A coupling's neighbours are the number of such pairs that an atom of its first site has, on average.", "With the same couplings, quantum spins S would have mean-field and Curie–Weiss temperatures (S + 1)/S times as large as these classical ones.", "With a U the couplings and magnons may still be too strong. Classical spins order too low, which can hide that in the temperature.", "The remaining notes are on the crystal's structure and ground state.", "In our tests on five chlorides and bromides, the gap in r²SCAN with a U was up to 1.5 eV too narrow. We have tested no fluoride, whose gap may be several eV too narrow.", "r²SCAN+U can choose the wrong magnetic order, or give one to a crystal that really has none."], "caution": "Some of these results are doubtful; see the notes after them.", "values": {"curie_temperature_K": null, "mean_field_temperature_K": null, "curie_weiss_temperature_K": -0.96, "model_keeps_the_order": false, "magnon_bandwidth_meV": null, "mean_spins_with_what_they_induce_μB": {"Cr": 3.0}, "chief_couplings": [{"pair": "Cr–Cr", "distance_Å": 5.99, "neighbours": 12, "J_meV": -0.02}, {"pair": "Cr–Cr", "distance_Å": 8.48, "neighbours": 6, "J_meV": 0.0}]}, "structure": {"cell": {"a": 8.476}, "sites": [["Na", "4a", 0, 0, 0], ["Cr", "4b", 0.5, 0.5, 0.5], ["N", "8c", 0.25, 0.25, 0.25], ["H", "32f", 0.3195, 0.3195, 0.3195], ["F", "24e", 0.2744, 0, 0]], "relaxed_in": "r²SCAN+U (U = 1 eV on Cr)", "starting_structure": "a calculated one from the Materials Project"}, "ground_state": {"method": "r²SCAN+U", "program": "dft", "energy_above_hull_meV_per_atom": 0, "magnetic_order": "ferromagnetic", "kind_of_order_is_decided_in_this_method": false}, "notes_on_the_results": {"notes": ["They are fitted to E = −Σ J e·e over pairs of unit vectors, so a positive J favours parallel spins. There are 2 couplings, out to 8.5 Å, which take in those of longer bonds. They have as many terms as there are energies, so nothing tests the fit. One of the orders lies 0.16 meV per spin below the calculated order.", "All of one atom's couplings add up to: Cr −0.25 meV.", "Cooled in UppASD, the model ends in another collinear order, 0.16 meV per spin below this order. In that state the Cr–Cr pairs at 5.99 Å that are parallel in this order have a mean cosine of −0.33, and the Cr–Cr pairs at 8.48 Å that are parallel in this order have a mean cosine of +0.33.", "In a classical Monte Carlo (UppASD) the cooled state orders at 0.11 K, against 0.31 K in mean field. Since that state isn't the collinear order that was calculated, neither of its temperatures is given as a value.", "The remaining notes are on the crystal's structure and ground state.", "The magnetic order is undecided, since the lowest states are too close to rank with confidence.", "The gap depends on the order: in r²SCAN+U and on the same k-points, another state, with opposed spins and no net moment, has a gap that is 0.07 eV wider."]}, "run_times": {"this_property": ["r²SCAN+U single point, 4 runs (36 atoms, spin-polarised): from 12 s (32 k-points) to 25 s (36 k-points) on 4 vCPUs (AMD EPYC), summing to 75 s.", "UppASD, classical Heisenberg Monte Carlo temperature scan with the model's ground state (1 spin and 9 couplings per cell, supercells of some thousands of spins): 47 s on 16 vCPUs (AMD EPYC).", "Together these used 18 vCPU-minutes."]}}